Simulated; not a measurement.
{"formula": "HgTeO3", "space_group": "P-1", "property": "large polarons", "method": {"name": "r²SCAN, by Fröhlich's model and Feynman's solution of it, from the band masses, the Born charges and the vibrations at Γ", "program": "dft", "known_error": "In our tests on six simple semiconductors and halides, the electrons' coupling lay within 20% of the value that follows from measurements in five (listed by Devreese, arXiv:cond-mat/0004497) and was half of it in CuCl (whose measured phonon we took from memory), and holes, edges of d or f bands and compounds of Pb, Bi or Po weren't tested."}, "notes": ["Spin–orbit coupling is left out. Where an edge is made of the levels of Hg or Te, other than s levels, it can change that carrier's mass severalfold, and the other values change with the mass.", "Masses are in electron masses, at the polar phonons' energy from each band edge, and α is the Fröhlich coupling. The model leaves out short-range forces, which can trap a carrier whatever its α.", "Here k is in the reciprocal vectors of the cell that is given.", "The remaining notes are on the crystal's structure and ground state.", "The gap in r²SCAN is typically 20 to 30% too narrow, by our tests."], "caution": "The crystal's structure or ground state is in some doubt; see the notes after the results.", "values": {"electron_frohlich_coupling": 2.9, "electron_polaron_binding_meV": 116, "electron_polaron_mass_m_e": 1.7, "hole_frohlich_coupling": 4.29, "hole_polaron_binding_meV": 174, "hole_polaron_mass_m_e": null, "mean_longitudinal_polar_phonon_meV": 38}, "structure": {"cell": {"a": 6.229, "b": 7.403, "c": 7.597, "alpha": 93.35, "beta": 114.26, "gamma": 92.45}, "sites": [["Hg", "2i", 0.0497, 0.2213, 0.3432], ["Hg", "2i", 0.4324, 0.5615, 0.7324], ["Te", "2i", 0.0046, 0.3474, 0.8238], ["Te", "2i", 0.471, 0.0226, 0.7413], ["O", "2i", 0.2009, 0.5097, 0.362], ["O", "2i", 0.2023, 0.5449, 0.9841], ["O", "2i", 0.2207, 0.3228, 0.6954], ["O", "2i", 0.2523, 0.9598, 0.4854], ["O", "2i", 0.2655, 0.9448, 0.8521], ["O", "2i", 0.3652, 0.1966, 0.2215]], "relaxed_in": "r²SCAN", "starting_structure": "a calculated one from the Materials Project"}, "ground_state": {"method": "r²SCAN", "program": "dft", "energy_above_hull_meV_per_atom": 12, "magnetic_order": "none"}, "notes_on_the_results": {"notes": ["ε∞ is 4.76 and ε₀ is 17.6, and 1/ε∞ − 1/ε₀, as a mean over directions, is 0.147. The longitudinal polar modes that screen most lie between 14 and 89 meV. One mean stands for them only roughly.", "Electrons, at a point near k = (−0.18, 0.38, 0.04): the conductivity mass is 0.93, and α uses ⟨√m⟩² = 0.96. Summed over the polar modes, α is 2.90, and with a mean phonon of 38 meV the length √(ħ/2mω) is 10.2 Å. The polaron is bound by 116 meV, and its mass is 1.7.", "Holes, at the zone-boundary point k = (0.5, 0, 0): the conductivity mass is 1.6, and α uses ⟨√m⟩² = 2.2. Summed over the polar modes, α is 4.29, and with a mean phonon of 38 meV the length √(ħ/2mω) is 6.8 Å. The polaron is bound by 174 meV, and its mass is 11. With the band's anisotropy, the coupling is taken to add to the polaron's mass as α = 5.99 would in a round band. By direction and band, the masses run from about 0.74 to 17 or more, so one mass stands for them only roughly. The polaron's mass counts as no value, since at so strong a coupling it rises steeply with any error in α, and the carrier may trap itself. Another valley at the zone-boundary point k = (0, 0, 0.5), 0.11 eV further from the gap, is left out.", "The remaining notes are on the crystal's structure and ground state.", "Only estimates put some other structures of this formula higher, so one may still be lower. They rest partly on a stored DFT result in the DFT code's r²SCAN+rVV10, shifted by a fit to the scale of the DFT code's r²SCAN, and partly on a structure that a learned potential relaxed, and DFT didn't."]}, "run_times": {"this_property": ["r²SCAN DFPT Γ-point phonons, permittivity and Born charges with their ground state (20 atoms, 48 k-points, further k-points of its own for the field's response): 6 s on one H100 GPU.", "r²SCAN single point with band energies, 4 runs (20 atoms, 36 k-points): from 12 s to 49 s (both of those: bands at 22 k-points) on 16 vCPUs, summing to 1.8 min.", "r²SCAN single point with band energies, 2 runs (20 atoms, 36 k-points): 16 s (bands at 1 k-point) and 18 s (bands at 8 k-points) on 4 vCPUs (Intel Xeon).", "Together these used 30 vCPU-minutes and 6 s of an H100."]}}